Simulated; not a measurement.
{"formula": "Ti4Ir2Zn3", "space_group": "C2/m", "property": "Bader charges", "method": {"name": "r²SCAN, with Bader's analysis of the density", "program": "our DFT code", "known_error": "In our tests on over 100 crystals, our DFT code's and VASP's mean charges of an element differed by 0.01 e in the median, and by about 0.3 e at most, in perchlorates, where our DFT code's match a calculation with all the electrons."}, "notes": ["Sites are numbered by element in the order of the structure's list, and are given only where an element's atoms differ by 0.05 e or more.", "A Bader charge is not an oxidation state: in a salt it's usually smaller, and in an alloy it also counts how the atoms share the space.", "Our own script averages the atoms' charges, and gives any maximum of the density on a bond between two like atoms of a non-metal or metalloid to those atoms.", "Electrons between the atoms, as in an electride, count as an atom's unless the density has a maximum there.", "The values leave out spin–orbit coupling."], "structure": {"cell": {"a": 7.438, "b": 4.31, "c": 8.704, "beta": 90.77}, "sites": [["Ti", "4i", 0.0023, 0, 0.6721], ["Ti", "4i", 0.3348, 0, 0.1158], ["Ir", "4i", 0.3295, 0, 0.8178], ["Zn", "2a", 0, 0, 0], ["Zn", "4i", 0.3334, 0, 0.5082]], "relaxed_in": "r²SCAN", "starting_structure": "a calculated one from the Alexandria database"}, "values": {"mean_charges_e": {"Ti": 1.39, "Ir": -2.29, "Zn": -0.33}, "charges_of_unlike_sites_e": {"Ti1": 1.32, "Ti2": 1.45, "Zn1": -0.22, "Zn2": -0.38}, "mean_basin_volumes_Å3": {"Ti": 10.5, "Ir": 25.8, "Zn": 15.3}}, "ground_state": {"method": "r²SCAN", "program": "our DFT code", "energy_above_hull_meV_per_atom": 82, "magnetic_order": "none"}, "run_times": {"this_property": ["Our DFT code, r²SCAN single point with Bader charges (9 atoms, 720 k-points): 18 s on 16 vCPUs (AMD EPYC)."]}}